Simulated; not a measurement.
{"formula": "ZnCo3Fe8O16", "space_group": "P-4m2", "property": "magnetic ground state among collinear orders", "method": {"name": "r²SCAN+U (U = 2.3 eV on Co and 2.5 eV on Fe)", "program": "dft", "known_error": "On oxides and halides with a U in our tests, it told rightly whether a magnet has a net moment or is an antiferromagnet in 158 of 184, missed measured ordered moments by 0.3 μB on average, and gave an order to 10 of 11 that really have none. Its competing phases and elements may have used any of our builds. Put on one zero, their energies agreed within 0.13 meV per atom in nine of ten, but about one magnetic run in fifty ended in another state."}, "notes": ["The moments are spins alone, and a site's is that within a sphere whose radius is about 0.4 of its atom's shortest bond.", "A label such as Co1 counts that element's sites, in the structure's order.", "In our tests on oxides, the gap in r²SCAN with a U missed measured ones by 0.5 eV on average, and was about as often too wide as too narrow."], "caution": "Some of these results are doubtful; see the notes after them.", "structure": {"cell": {"a": 5.977, "c": 8.452}, "sites": [["Zn", "1a", 0, 0, 0], ["Co", "1c", 0.5, 0.5, 0.5], ["Co", "2g", 0, 0.5, 0.2498], ["Fe", "4j", 0.2498, 0, 0.375], ["Fe", "4k", 0.2502, 0.5, 0.8752], ["O", "4j", 0.2306, 0, 0.6152], ["O", "4j", 0.2695, 0, 0.1346], ["O", "4k", 0.2305, 0.5, 0.6348], ["O", "4k", 0.2697, 0.5, 0.1153]], "relaxed_in": "r²SCAN+U (U = 2.3 eV on Co and 2.5 eV on Fe)", "starting_structure": "a calculated one from the Materials Project"}, "values": {"magnetic_order": "ferrimagnetic", "kind_of_order_is_decided_in_this_method": true, "net_moment_μB_per_formula_unit": 31.0, "magnetisation_T": 1.2, "site_moments_μB": {"Co1": -2.43, "Co2": -2.44, "Fe1": 4.01, "Fe2": 4.01, "O1": 0.26, "O2": 0.3, "O3": 0.26, "O4": 0.26}, "list_of_orders": [{"order": "the ground state's order (spins opposed in none of the Fe2–Fe2 pairs at 3.00 Å, none of the Fe1–Fe2 pairs at 3.00 Å and all of the Co2–Fe2 pairs at 3.51 Å)", "energy_meV_per_magnetic_atom": -74}, {"order": "spins opposed in half of the Fe2–Fe2 pairs at 3.00 Å, none of the Fe1–Fe2 pairs at 3.00 Å and 2/3 of the Co2–Fe2 pairs at 3.51 Å", "energy_meV_per_magnetic_atom": -69}, {"order": "spins opposed in half of the Fe2–Fe2 pairs at 3.00 Å, 1/4 of the Fe1–Fe2 pairs at 3.00 Å and 3/4 of the Co2–Fe2 pairs at 3.51 Å", "energy_meV_per_magnetic_atom": -66}, {"order": "parallel spins", "energy_meV_per_magnetic_atom": 0}]}, "ground_state": {"method": "r²SCAN+U", "program": "dft", "energy_above_hull_meV_per_atom": 8}, "notes_on_the_results": {"notes": ["By their coarse meshes of k-points, the list's energies can be several meV off.", "Spins are parallel out to 2.99 Å, and opposed in all of the Co2–Fe2 pairs at 3.50 Å and in all of the Co1–Fe1 pairs at 3.50 Å.", "This is the lowest state found from 83 collinear starts. The list's distances and energies, per Co or Fe atom, are from rougher runs with fewer k-points, on the structure relaxed from parallel spins. With the two compared states relaxed and with the full k-points, this state lies 77 meV per Co or Fe atom below parallel spins. The list leaves out further states, from −64 up.", "The electrons with a U may settle in several states, and this is the lowest that a search found in this cell."]}}